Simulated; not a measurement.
{"formula": "HfTiW", "space_group": "Imma", "property": "electric field gradients and quadrupole couplings", "method": {"name": "r²SCAN", "program": "dft", "known_error": "In our tests on 74 crystals, 83 quadrupole couplings of various elements lay typically 10% from the measured ones, and within 25% four times in five, though small ones can be far off."}, "notes": ["The gradients are for atoms at rest. Vzz is the tensor's principal value of largest size. A coupling is the size of eQVzz/h, for the isotope's tabulated quadrupole moment Q (Stone, IAEA, INDC(NDS)-0833, 2021).", "Spin–orbit coupling is left out, which can move the gradients at and beside Hf and W. In our tests it moved some heavy elements' by next to nothing, and Bi's in Bi₂Se₃ by over half.", "We haven't compared a gradient at W with measurement, so the known error doesn't cover it."], "caution": "Some of these results are doubtful; see the notes after them.", "structure": {"cell": {"a": 5.212, "b": 5.587, "c": 7.521}, "sites": [["Hf", "4e", 0, 0.25, 0.6244], ["Ti", "4a", 0, 0, 0], ["W", "4c", 0.25, 0.25, 0.25]], "relaxed_in": "r²SCAN", "starting_structure": "a calculated one from the Alexandria database"}, "values": {"sites": {"Hf": {"Vzz_1e21_V_per_m2": 8.68, "asymmetry": 0.6, "isotope": "177Hf", "quadrupole_coupling_size_MHz": 707, "highest_NQR_line_MHz": 146}, "Ti": {"Vzz_1e21_V_per_m2": 2.29, "asymmetry": 1.0, "isotope": "49Ti", "quadrupole_coupling_size_MHz": 13.7, "highest_NQR_line_MHz": 2.62}, "W": {"Vzz_1e21_V_per_m2": 22.7, "asymmetry": 0.58}}}, "ground_state": {"method": "r²SCAN", "program": "dft", "energy_above_hull_meV_per_atom": 115, "magnetic_order": "none"}, "notes_on_the_results": {"notes": ["At Hf and W, a coarser mesh of k-points may change the gradient by up to a quarter, or by 0.04 × 10²¹ V/m² where it is small.", "Where the asymmetry is near 1, Vzz's sign and axis say little."]}, "run_times": {"this_property": ["r²SCAN single point with electric field gradients (6 atoms, 3,888 k-points): 12 s on 16 vCPUs (AMD EPYC).", "r²SCAN single point with electric field gradients (6 atoms, 12×12×12 k-mesh): 83 s on 4 vCPUs (Intel Xeon).", "Together these used 8.7 vCPU-minutes."]}}